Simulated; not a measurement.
{"formula": "Sr2PtSbO6", "space_group": "C2/m", "property": "Bader charges", "method": {"name": "r²SCAN, with Bader's analysis of the density", "program": "our DFT code", "known_error": "In our tests on over 100 crystals, our DFT code's and VASP's mean charges of an element differed by 0.01 e in the median, and by about 0.3 e at most, in perchlorates, where our DFT code's match a calculation with all the electrons."}, "notes": ["Sites are numbered by element in the order of the structure's list, and are given only where an element's atoms differ by 0.05 e or more.", "A Bader charge is not an oxidation state: in a salt it's usually smaller, and in an alloy it also counts how the atoms share the space.", "Our own script averages the atoms' charges, and gives any maximum of the density on a bond between two like atoms of a non-metal or metalloid to those atoms.", "The values leave out spin–orbit coupling.", "The remaining notes are on the crystal's structure and ground state.", "With spin–orbit coupling a gap in r²SCAN is usually too narrow, so it needn't be nearer the real one than the gap without.", "The magnetic orders were compared without spin–orbit coupling, which is strong on Pt, and can change which is lowest.", "r²SCAN can choose the wrong magnetic order, or give one to a crystal that really has none."], "caution": "The crystal's structure or ground state is in some doubt; see the notes after the results.", "values": {"mean_charges_e": {"Sr": 1.63, "Pt": 1.14, "Sb": 2.99, "O": -1.23}, "charges_of_unlike_sites_e": {"O1": -1.35, "O2": -1.17}, "mean_basin_volumes_Å3": {"Sr": 16.4, "Pt": 18.3, "Sb": 9.3, "O": 13.4}}, "structure": {"cell": {"a": 11.077, "b": 5.426, "c": 4.98, "beta": 109.61}, "sites": [["Sr", "4i", 0.2324, 0, 0.7151], ["Pt", "2a", 0, 0, 0], ["Sb", "2d", 0, 0.5, 0.5], ["O", "4i", 0.3261, 0, 0.2334], ["O", "8j", 0.073, 0.2468, 0.2952]], "relaxed_in": "r²SCAN", "starting_structure": "a calculated one from the Alexandria database"}, "ground_state": {"method": "r²SCAN", "program": "our DFT code", "energy_above_hull_meV_per_atom": 64, "magnetic_order": "antiferromagnetic"}, "notes_on_the_results": {"notes": ["The remaining notes are on the crystal's structure and ground state.", "Without a U, the gap in r²SCAN of a compound with moments on an open d shell can be several times too narrow."]}, "run_times": {"this_property": ["Our DFT code, r²SCAN single point with Bader charges (20 atoms, 140 k-points, spin-polarised): 72 s on 16 vCPUs (AMD EPYC)."]}}